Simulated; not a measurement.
{"material": "amorphous Nb₀.₇Ti₀.₃O₂.₃₅ on 4H-SiC", "family": "amorphous insulators on GaN and silicon carbide", "design": {"channel": "4H-SiC", "host": "Nb", "guest": "Ti", "share": 0.3, "nitrogen": 0}, "what": "one periodic stack of amorphous Nb₀.₇Ti₀.₃O₂.₃₅ and 4H-SiC(0001), with two interfaces", "formula": "Nb20Ti8C120H24O78Si120", "method": "Quenched from the melt with the learned potential PET-MAD, and partly relaxed in r²SCAN with the channel's inner planes held. The barriers use this stack's line-up, HSE06 edges for the channel, and dielectric-dependent PBE0 edges for the vibrating glass. The channel is two mirrored halves, whose backs are capped with hydrogen and face each other across a gap.", "check_against_measurements": {"summary": "Barriers for holes were compared with 18 photoemission values from three groups, mostly of simple oxides on GaN. A change of insulator within one group's values was 0.63 eV off, against 1.03 eV for predicting no change, but among the metal oxides alone it was hardly better than predicting no change. Barriers for electrons failed the same check (1.6 eV off, no better than no change), and oxynitrides, the interface's own dipole and the other properties are unchecked.", "properties": {"barrier for holes": {"bar": "missed, with an error in a change of 0.63 eV, where 0.5 was allowed and predicting no change gives 1.03", "least_change_taken_as_resolved": "0.65 eV"}}, "failed": {"barrier for electrons": "an error in a change of 1.63 eV, against a bar of 0.50 and 1.60 for predicting no change"}}, "known_limit": "Against 12 measured cases on GaN and SiC, ten of this method's conduction edges were within about 0.8 eV, as often high as low. MgO's was about 3 eV too low, and that of an oxide of Al and Ti 1.5 eV too high. So a change in the barrier for electrons between insulators was no better than predicting none.", "caveats": ["By our own rule, a cell is partly crystallised if its cations' strongest Bragg peak is over half a perfect crystal's. Glassy ones have 0.15 to 0.4 of it, and some lie between.", "The hybrid's gaps of these glasses can miss those of real films by about 2 eV either way. Silica's is 9.9 eV against a measured 8.9 (Afanas'ev and Stesmans, 2000), and MgO's barriers on GaN are 2.3 eV for holes and 0.1 for electrons, against a measured 1.2 and 2.8 (Supardan and colleagues, 2019)."], "quench_ps": 13.8, "partly_crystallised": false, "strongest_bragg_peak_of_the_cations": 0.234, "barriers_ev": {"electrons": -0.189, "holes": 2.364}, "r2scan_gap_at_one_k_point_ev": 1.989, "largest_force_left_ev_angstrom": 0.109, "structure_from_learned_potential": {"lattice_angstrom": [[9.228, 5.328, 0.0], [-9.228, 5.328, 0.0], [0.0, 0.0, 47.454]], "sites_fractional": [["Si", 0.9977, 0.5031, 0.5772], ["Si", 0.166, 0.8351, 0.577], ["Si", 0.9992, 0.0003, 0.5758], ["Si", 0.1633, 0.332, 0.5785], ["Si", 0.3256, 0.6676, 0.5791], ["Si", 0.3349, 0.1703, 0.5772], ["Si", 0.5032, 0.5135, 0.5801], ["Si", 0.6694, 0.8389, 0.5762], ["Si", 0.5012, 0.0089, 0.5786], ["Si", 0.6664, 0.3395, 0.5774], ["Si", 0.8315, 0.668, 0.5773], ["Si", 0.8334, 0.168, 0.5775], ["C", 0.1641, 0.6684, 0.5635], ["C", 0.333, 0.0025, 0.5643], ["C", 0.1672, 0.1686, 0.5643], ["C", 0.3312, 0.5017, 0.5664], ["C", 0.4977, 0.8365, 0.5661], ["C", 0.5, 0.3415, 0.5652], ["C", 0.6671, 0.671, 0.5638], ["C", 0.8344, 0.0037, 0.5631], ["C", 0.6686, 0.172, 0.5646], ["C", 0.8321, 0.5024, 0.5639], ["C", 0.9991, 0.8341, 0.5642], ["C", 0.9998, 0.3358, 0.5648], ["Si", 0.1664, 0.6669, 0.5244], ["Si", 0.3334, 0.0002, 0.5246], ["Si", 0.167, 0.1673, 0.5245], ["Si", 0.333, 0.5001, 0.5255], ["Si", 0.499, 0.8338, 0.5253], ["Si", 0.5001, 0.3355, 0.525], ["Si", 0.6664, 0.6668, 0.5244], ["Si", 0.8334, 0.0006, 0.524], ["Si", 0.667, 0.1676, 0.5247], ["Si", 0.833, 0.5002, 0.5244], ["Si", 0.9997, 0.8331, 0.5244], ["Si", 0.0, 0.3338, 0.5248], ["C", 0.1667, 0.5, 0.5113], ["C", 0.3333, 0.8333, 0.5113], ["C", 0.1667, 1.0, 0.5113], ["C", 0.3333, 0.3333, 0.5113], ["C", 0.5, 0.6667, 0.5113], ["C", 0.5, 0.1667, 0.5113], ["C", 0.6667, 0.5, 0.5113], ["C", 0.8333, 0.8333, 0.5113], ["C", 0.6667, 1.0, 0.5113], ["C", 0.8333, 0.3333, 0.5113], ["C", 0.0, 0.6667, 0.5113], ["C", 0.0, 0.1667, 0.5113], ["Si", 0.1667, 0.5, 0.4714], ["Si", 0.3333, 0.8333, 0.4714], ["Si", 0.1667, 1.0, 0.4714], ["Si", 0.3333, 0.3333, 0.4714], ["Si", 0.5, 0.6667, 0.4714], ["Si", 0.5, 0.1667, 0.4714], ["Si", 0.6667, 0.5, 0.4714], ["Si", 0.8333, 0.8333, 0.4714], ["Si", 0.6667, 1.0, 0.4714], ["Si", 0.8333, 0.3333, 0.4714], ["Si", 0.0, 0.6667, 0.4714], ["Si", 0.0, 0.1667, 0.4714], ["C", 0.1667, 0.6667, 0.4581], ["C", 0.3333, 0.0, 0.4581], ["C", 0.1667, 0.1667, 0.4581], ["C", 0.3333, 0.5, 0.4581], ["C", 0.5, 0.8333, 0.4581], ["C", 0.5, 0.3333, 0.4581], ["C", 0.6667, 0.6667, 0.4581], ["C", 0.8333, 0.0, 0.4581], ["C", 0.6667, 0.1667, 0.4581], ["C", 0.8333, 0.5, 0.4581], ["C", 0.0, 0.8333, 0.4581], ["C", 0.0, 0.3333, 0.4581], ["Si", 0.1667, 0.6667, 0.4183], ["Si", 0.3333, 0.0, 0.4183], ["Si", 0.1667, 0.1667, 0.4183], ["Si", 0.3333, 0.5, 0.4183], ["Si", 0.5, 0.8333, 0.4183], ["Si", 0.5, 0.3333, 0.4183], ["Si", 0.6667, 0.6667, 0.4183], ["Si", 0.8333, 0.0, 0.4183], ["Si", 0.6667, 0.1667, 0.4183], ["Si", 0.8333, 0.5, 0.4183], ["Si", 0.0, 0.8333, 0.4183], ["Si", 0.0, 0.3333, 0.4183], ["C", 1.0, 0.5, 0.4052], ["C", 0.1667, 0.8333, 0.4052], ["C", 0.0, 0.0, 0.4052], ["C", 0.1667, 0.3333, 0.4052], ["C", 0.3333, 0.6667, 0.4052], ["C", 0.3333, 0.1667, 0.4052], ["C", 0.5, 0.5, 0.4052], ["C", 0.6667, 0.8333, 0.4052], ["C", 0.5, 1.0, 0.4052], ["C", 0.6667, 0.3333, 0.4052], ["C", 0.8333, 0.6667, 0.4052], ["C", 0.8333, 0.1667, 0.4052], ["Si", 1.0, 0.5, 0.3653], ["Si", 0.1667, 0.8333, 0.3653], ["Si", 0.0, 0.0, 0.3653], ["Si", 0.1667, 0.3333, 0.3653], ["Si", 0.3333, 0.6667, 0.3653], ["Si", 0.3333, 0.1667, 0.3653], ["Si", 0.5, 0.5, 0.3653], ["Si", 0.6667, 0.8333, 0.3653], ["Si", 0.5, 1.0, 0.3653], ["Si", 0.6667, 0.3333, 0.3653], ["Si", 0.8333, 0.6667, 0.3653], ["Si", 0.8333, 0.1667, 0.3653], ["C", 0.1667, 0.6667, 0.352], ["C", 0.3333, 0.0, 0.352], ["C", 0.1667, 0.1667, 0.352], ["C", 0.3333, 0.5, 0.352], ["C", 0.5, 0.8333, 0.352], ["C", 0.5, 0.3333, 0.352], ["C", 0.6667, 0.6667, 0.352], ["C", 0.8333, 0.0, 0.352], ["C", 0.6667, 0.1667, 0.352], ["C", 0.8333, 0.5, 0.352], ["C", 0.0, 0.8333, 0.352], ["C", 0.0, 0.3333, 0.352], ["H", 0.1667, 0.6667, 0.3294], ["H", 0.3333, 0.0, 0.3294], ["H", 0.1667, 0.1667, 0.3294], ["H", 0.3333, 0.5, 0.3294], ["H", 0.5, 0.8333, 0.3294], ["H", 0.5, 0.3333, 0.3294], ["H", 0.6667, 0.6667, 0.3294], ["H", 0.8333, 0.0, 0.3294], ["H", 0.6667, 0.1667, 0.3294], ["H", 0.8333, 0.5, 0.3294], ["H", 0.0, 0.8333, 0.3294], ["H", 0.0, 0.3333, 0.3294], ["Si", 0.0026, 0.5055, 0.0001], ["Si", 0.1688, 0.8384, 0.0002], ["Si", 0.0038, 0.004, 0.0007], ["Si", 0.173, 0.3394, 0.9994], ["Si", 0.336, 0.6752, 0.9996], ["Si", 0.3331, 0.172, 0.999], ["Si", 0.5035, 0.5089, 0.9994], ["Si", 0.6684, 0.8362, 0.0004], ["Si", 0.5036, 0.0066, 0.9988], ["Si", 0.6708, 0.338, 0.0004], ["Si", 0.8356, 0.6674, 0.0], ["Si", 0.8335, 0.1686, 0.0011], ["C", 0.169, 0.6717, 0.0132], ["C", 0.3361, 0.0057, 0.0126], ["C", 0.1686, 0.1714, 0.0137], ["C", 0.3368, 0.5078, 0.013], ["C", 0.5029, 0.8397, 0.0132], ["C", 0.5017, 0.3387, 0.012], ["C", 0.6701, 0.6704, 0.0132], ["C", 0.8356, 0.0021, 0.0133], ["C", 0.667, 0.1702, 0.0136], ["C", 0.8355, 0.5025, 0.0142], ["C", 0.0013, 0.8354, 0.0132], ["C", 0.0034, 0.3372, 0.0124], ["Si", 0.1671, 0.6675, 0.0529], ["Si", 0.334, 0.0012, 0.0526], ["Si", 0.1671, 0.1676, 0.053], ["Si", 0.334, 0.5015, 0.0527], ["Si", 0.5003, 0.8345, 0.0528], ["Si", 0.5001, 0.3342, 0.0524], ["Si", 0.667, 0.6669, 0.053], ["Si", 0.8337, 0.0001, 0.0531], ["Si", 0.6661, 0.167, 0.0531], ["Si", 0.8336, 0.5003, 0.0533], ["Si", 0.0002, 0.8334, 0.053], ["Si", 0.0008, 0.3341, 0.0526], ["C", 0.1667, 0.5, 0.0662], ["C", 0.3333, 0.8333, 0.0662], ["C", 0.1667, 1.0, 0.0662], ["C", 0.3333, 0.3333, 0.0662], ["C", 0.5, 0.6667, 0.0662], ["C", 0.5, 0.1667, 0.0662], ["C", 0.6667, 0.5, 0.0662], ["C", 0.8333, 0.8333, 0.0662], ["C", 0.6667, 1.0, 0.0662], ["C", 0.8333, 0.3333, 0.0662], ["C", 0.0, 0.6667, 0.0662], ["C", 0.0, 0.1667, 0.0662], ["Si", 0.1667, 0.5, 0.1061], ["Si", 0.3333, 0.8333, 0.1061], ["Si", 0.1667, 1.0, 0.1061], ["Si", 0.3333, 0.3333, 0.1061], ["Si", 0.5, 0.6667, 0.1061], ["Si", 0.5, 0.1667, 0.1061], ["Si", 0.6667, 0.5, 0.1061], ["Si", 0.8333, 0.8333, 0.1061], ["Si", 0.6667, 1.0, 0.1061], ["Si", 0.8333, 0.3333, 0.1061], ["Si", 0.0, 0.6667, 0.1061], ["Si", 0.0, 0.1667, 0.1061], ["C", 0.1667, 0.6667, 0.1194], ["C", 0.3333, 0.0, 0.1194], ["C", 0.1667, 0.1667, 0.1194], ["C", 0.3333, 0.5, 0.1194], ["C", 0.5, 0.8333, 0.1194], ["C", 0.5, 0.3333, 0.1194], ["C", 0.6667, 0.6667, 0.1194], ["C", 0.8333, 0.0, 0.1194], ["C", 0.6667, 0.1667, 0.1194], ["C", 0.8333, 0.5, 0.1194], ["C", 0.0, 0.8333, 0.1194], ["C", 0.0, 0.3333, 0.1194], ["Si", 0.1667, 0.6667, 0.1592], ["Si", 0.3333, 0.0, 0.1592], ["Si", 0.1667, 0.1667, 0.1592], ["Si", 0.3333, 0.5, 0.1592], ["Si", 0.5, 0.8333, 0.1592], ["Si", 0.5, 0.3333, 0.1592], ["Si", 0.6667, 0.6667, 0.1592], ["Si", 0.8333, 0.0, 0.1592], ["Si", 0.6667, 0.1667, 0.1592], ["Si", 0.8333, 0.5, 0.1592], ["Si", 0.0, 0.8333, 0.1592], ["Si", 0.0, 0.3333, 0.1592], ["C", 1.0, 0.5, 0.1723], ["C", 0.1667, 0.8333, 0.1723], ["C", 0.0, 0.0, 0.1723], ["C", 0.1667, 0.3333, 0.1723], ["C", 0.3333, 0.6667, 0.1723], ["C", 0.3333, 0.1667, 0.1723], ["C", 0.5, 0.5, 0.1723], ["C", 0.6667, 0.8333, 0.1723], ["C", 0.5, 1.0, 0.1723], ["C", 0.6667, 0.3333, 0.1723], ["C", 0.8333, 0.6667, 0.1723], ["C", 0.8333, 0.1667, 0.1723], ["Si", 1.0, 0.5, 0.2122], ["Si", 0.1667, 0.8333, 0.2122], ["Si", 0.0, 0.0, 0.2122], ["Si", 0.1667, 0.3333, 0.2122], ["Si", 0.3333, 0.6667, 0.2122], ["Si", 0.3333, 0.1667, 0.2122], ["Si", 0.5, 0.5, 0.2122], ["Si", 0.6667, 0.8333, 0.2122], ["Si", 0.5, 1.0, 0.2122], ["Si", 0.6667, 0.3333, 0.2122], ["Si", 0.8333, 0.6667, 0.2122], ["Si", 0.8333, 0.1667, 0.2122], ["C", 0.1667, 0.6667, 0.2255], ["C", 0.3333, 0.0, 0.2255], ["C", 0.1667, 0.1667, 0.2255], ["C", 0.3333, 0.5, 0.2255], ["C", 0.5, 0.8333, 0.2255], ["C", 0.5, 0.3333, 0.2255], ["C", 0.6667, 0.6667, 0.2255], ["C", 0.8333, 0.0, 0.2255], ["C", 0.6667, 0.1667, 0.2255], ["C", 0.8333, 0.5, 0.2255], ["C", 0.0, 0.8333, 0.2255], ["C", 0.0, 0.3333, 0.2255], ["H", 0.1667, 0.6667, 0.2481], ["H", 0.3333, 0.0, 0.2481], ["H", 0.1667, 0.1667, 0.2481], ["H", 0.3333, 0.5, 0.2481], ["H", 0.5, 0.8333, 0.2481], ["H", 0.5, 0.3333, 0.2481], ["H", 0.6667, 0.6667, 0.2481], ["H", 0.8333, 0.0, 0.2481], ["H", 0.6667, 0.1667, 0.2481], ["H", 0.8333, 0.5, 0.2481], ["H", 0.0, 0.8333, 0.2481], ["H", 0.0, 0.3333, 0.2481], ["O", 0.4425, 0.262, 0.7674], ["O", 0.1103, 0.5666, 0.8545], ["O", 0.2699, 0.7471, 0.6647], ["Ti", 0.8089, 0.5273, 0.6408], ["O", 0.7065, 0.9575, 0.8635], ["O", 0.5211, 0.5585, 0.6142], ["O", 0.1105, 0.1614, 0.6673], ["O", 0.3208, 0.178, 0.9646], ["O", 0.4438, 0.0451, 0.6633], ["O", 0.7791, 0.3432, 0.8637], ["O", 0.539, 0.3783, 0.8639], ["Nb", 0.2904, 0.1244, 0.7952], ["O", 0.9194, 0.233, 0.6651], ["O", 0.4941, 0.3474, 0.9196], ["Ti", 0.4597, 0.4466, 0.8387], ["O", 0.9884, 0.9129, 0.9111], ["Nb", 0.5464, 0.826, 0.8417], ["Nb", 0.3311, 0.8487, 0.9384], ["O", 0.3499, 0.1725, 0.6117], ["O", 0.5159, 0.4436, 0.7134], ["O", 0.762, 0.7883, 0.7145], ["O", 0.246, 0.401, 0.6976], ["Nb", 0.7545, 0.2404, 0.6912], ["O", 0.3832, 0.5342, 0.9191], ["O", 0.2105, 0.9826, 0.7622], ["Ti", 0.3679, 0.3204, 0.6896], ["O", 0.1377, 0.3002, 0.6133], ["O", 0.3891, 0.8413, 0.8586], ["O", 0.8458, 0.8201, 0.8554], ["Nb", 0.6371, 0.3489, 0.8937], ["O", 0.9987, 0.5176, 0.9659], ["O", 0.1921, 0.1929, 0.9189], ["Nb", 0.1395, 0.0147, 0.9357], ["O", 0.6861, 0.7575, 0.9086], ["O", 0.5339, 0.7699, 0.6636], ["Ti", 0.1462, 0.6761, 0.6327], ["O", 0.5683, 0.878, 0.8072], ["O", 0.3875, 0.0712, 0.815], ["Nb", 0.5863, 0.3757, 0.742], ["O", 0.5863, 0.1601, 0.9067], ["Nb", 0.5458, 0.7091, 0.9346], ["O", 0.6514, 0.266, 0.7222], ["O", 0.6853, 0.8468, 0.6105], ["O", 0.8341, 0.6486, 0.9658], ["O", 0.9343, 0.3346, 0.7126], ["O", 0.8216, 0.659, 0.6116], ["Nb", 0.2015, 0.7435, 0.8717], ["O", 0.8507, 0.3363, 0.9242], ["O", 0.7803, 0.5218, 0.9105], ["O", 0.2932, 0.6591, 0.6129], ["O", 0.4911, 0.6279, 0.8453], ["O", 0.8458, 0.1572, 0.6119], ["Nb", 0.3427, 0.3603, 0.9372], ["O", 0.502, 0.5235, 0.9646], ["O", 0.0165, 0.0024, 0.9665], ["Ti", 0.839, 0.498, 0.9465], ["O", 0.6097, 0.506, 0.8128], ["O", 0.8389, 0.9104, 0.6586], ["O", 0.7381, 0.5243, 0.76], ["O", 0.32, 0.1557, 0.7112], ["Nb", 0.8463, 0.9387, 0.8866], ["Nb", 0.6439, 0.7175, 0.6411], ["Nb", 0.1233, 0.229, 0.8405], ["O", 0.9788, 0.6199, 0.6571], ["O", 0.7077, 0.6022, 0.6601], ["O", 0.3073, 0.3028, 0.8131], ["O", 0.9917, 0.5127, 0.6118], ["O", 0.0089, 0.3087, 0.8297], ["O", 0.3418, 0.7003, 0.9652], ["Nb", 0.4457, 0.8896, 0.6785], ["O", 0.2001, 0.3506, 0.9656], ["Nb", 0.7267, 0.1502, 0.9321], ["O", 0.3655, 0.8962, 0.7154], ["Nb", 0.0507, 0.2632, 0.6964], ["O", 0.6574, 0.0414, 0.691], ["O", 0.2701, 0.363, 0.8613], ["Nb", 0.9913, 0.1421, 0.6342], ["O", 0.1802, 0.8521, 0.9654], ["O", 0.444, 0.3047, 0.6589], ["O", 0.8143, 0.1538, 0.9675], ["O", 0.1985, 0.7102, 0.9112], ["Nb", 0.2405, 0.9696, 0.7242], ["Nb", 0.916, 0.4313, 0.8368], ["O", 0.4936, 0.8459, 0.9212], ["O", 0.1619, 0.8248, 0.6118], ["Ti", 0.9764, 0.8289, 0.8315], ["O", 0.0666, 0.8716, 0.705], ["O", 0.9102, 0.6159, 0.8342], ["O", 0.8941, 0.767, 0.797], ["O", 0.6611, 0.3478, 0.6124], ["O", 0.125, 0.8506, 0.8584], ["O", 0.5105, 0.0454, 0.6122], ["O", 0.7155, 0.3318, 0.6624], ["O", 0.1035, 0.042, 0.8192], ["O", 0.292, 0.9836, 0.9205], ["Ti", 0.4986, 0.1908, 0.6335], ["Ti", 0.7865, 0.5667, 0.7995], ["O", 0.9996, 0.0055, 0.6105], ["O", 0.6591, 0.8235, 0.9661], ["O", 0.0092, 0.1041, 0.8696], ["O", 0.8298, 0.4084, 0.8019], ["O", 0.504, 0.0096, 0.9638], ["Nb", 0.9071, 0.9108, 0.6958], ["O", 0.6876, 0.3451, 0.9656], ["O", 0.9801, 0.0914, 0.7174], ["O", 0.8068, 0.0553, 0.9137]]}, "structure_after_r2scan": {"lattice_angstrom": [[9.228, 5.328, 0.0], [-9.228, 5.328, 0.0], [0.0, 0.0, 47.454]], "sites_fractional": [["Si", 0.9962, 0.4995, 0.5767], ["Si", 0.1651, 0.832, 0.5769], ["Si", 0.9993, 0.9985, 0.5766], ["Si", 0.1661, 0.3328, 0.5772], ["Si", 0.3246, 0.6632, 0.5786], ["Si", 0.3374, 0.1669, 0.5778], ["Si", 0.5013, 0.5048, 0.5784], ["Si", 0.6681, 0.832, 0.5776], ["Si", 0.5005, 0.0027, 0.5782], ["Si", 0.6654, 0.334, 0.5764], ["Si", 0.829, 0.6628, 0.5779], ["Si", 0.835, 0.1659, 0.577], ["C", 0.1632, 0.6658, 0.5633], ["C", 0.3327, 0.9988, 0.5643], ["C", 0.1683, 0.1662, 0.5648], ["C", 0.3322, 0.4999, 0.5653], ["C", 0.498, 0.8321, 0.5664], ["C", 0.4995, 0.3363, 0.5644], ["C", 0.6664, 0.6668, 0.5638], ["C", 0.8329, 0.999, 0.5639], ["C", 0.6682, 0.1672, 0.5644], ["C", 0.8311, 0.4991, 0.5637], ["C", 0.9975, 0.8314, 0.5649], ["C", 0.0004, 0.334, 0.5643], ["Si", 0.1661, 0.6665, 0.5242], ["Si", 0.3332, 0.9996, 0.5246], ["Si", 0.1674, 0.1667, 0.5246], ["Si", 0.3331, 0.4999, 0.5249], ["Si", 0.4992, 0.8329, 0.5253], ["Si", 0.4998, 0.3343, 0.5246], ["Si", 0.6666, 0.6664, 0.5244], ["Si", 0.833, 0.9995, 0.5243], ["Si", 0.6671, 0.1666, 0.5245], ["Si", 0.8328, 0.4999, 0.5242], ["Si", 0.9991, 0.8326, 0.5246], ["Si", 0.0001, 0.3336, 0.5244], ["C", 0.1667, 0.5, 0.5113], ["C", 0.3333, 0.8333, 0.5113], ["C", 0.1667, 1.0, 0.5113], ["C", 0.3333, 0.3333, 0.5113], ["C", 0.5, 0.6667, 0.5113], ["C", 0.5, 0.1667, 0.5113], ["C", 0.6667, 0.5, 0.5113], ["C", 0.8333, 0.8333, 0.5113], ["C", 0.6667, 1.0, 0.5113], ["C", 0.8333, 0.3333, 0.5113], ["C", 0.0, 0.6667, 0.5113], ["C", 0.0, 0.1667, 0.5113], ["Si", 0.1667, 0.5, 0.4714], ["Si", 0.3333, 0.8333, 0.4714], ["Si", 0.1667, 1.0, 0.4714], ["Si", 0.3333, 0.3333, 0.4714], ["Si", 0.5, 0.6667, 0.4714], ["Si", 0.5, 0.1667, 0.4714], ["Si", 0.6667, 0.5, 0.4714], ["Si", 0.8333, 0.8333, 0.4714], ["Si", 0.6667, 1.0, 0.4714], ["Si", 0.8333, 0.3333, 0.4714], ["Si", 0.0, 0.6667, 0.4714], ["Si", 0.0, 0.1667, 0.4714], ["C", 0.1667, 0.6667, 0.4581], ["C", 0.3333, 0.0, 0.4581], ["C", 0.1667, 0.1667, 0.4581], ["C", 0.3333, 0.5, 0.4581], ["C", 0.5, 0.8333, 0.4581], ["C", 0.5, 0.3333, 0.4581], ["C", 0.6667, 0.6667, 0.4581], ["C", 0.8333, 0.0, 0.4581], ["C", 0.6667, 0.1667, 0.4581], ["C", 0.8333, 0.5, 0.4581], ["C", 0.0, 0.8333, 0.4581], ["C", 0.0, 0.3333, 0.4581], ["Si", 0.1667, 0.6667, 0.4183], ["Si", 0.3333, 0.0, 0.4183], ["Si", 0.1667, 0.1667, 0.4183], ["Si", 0.3333, 0.5, 0.4183], ["Si", 0.5, 0.8333, 0.4183], ["Si", 0.5, 0.3333, 0.4183], ["Si", 0.6667, 0.6667, 0.4183], ["Si", 0.8333, 0.0, 0.4183], ["Si", 0.6667, 0.1667, 0.4183], ["Si", 0.8333, 0.5, 0.4183], ["Si", 0.0, 0.8333, 0.4183], ["Si", 0.0, 0.3333, 0.4183], ["C", 1.0, 0.5, 0.4052], ["C", 0.1667, 0.8333, 0.4052], ["C", 0.0, 0.0, 0.4052], ["C", 0.1667, 0.3333, 0.4052], ["C", 0.3333, 0.6667, 0.4052], ["C", 0.3333, 0.1667, 0.4052], ["C", 0.5, 0.5, 0.4052], ["C", 0.6667, 0.8333, 0.4052], ["C", 0.5, 1.0, 0.4052], ["C", 0.6667, 0.3333, 0.4052], ["C", 0.8333, 0.6667, 0.4052], ["C", 0.8333, 0.1667, 0.4052], ["Si", 1.0, 0.5, 0.3653], ["Si", 0.1667, 0.8333, 0.3653], ["Si", 0.0, 0.0, 0.3653], ["Si", 0.1667, 0.3333, 0.3653], ["Si", 0.3333, 0.6667, 0.3653], ["Si", 0.3333, 0.1667, 0.3653], ["Si", 0.5, 0.5, 0.3653], ["Si", 0.6667, 0.8333, 0.3653], ["Si", 0.5, 1.0, 0.3653], ["Si", 0.6667, 0.3333, 0.3653], ["Si", 0.8333, 0.6667, 0.3653], ["Si", 0.8333, 0.1667, 0.3653], ["C", 0.1667, 0.6667, 0.352], ["C", 0.3333, 0.0, 0.352], ["C", 0.1667, 0.1667, 0.352], ["C", 0.3333, 0.5, 0.352], ["C", 0.5, 0.8333, 0.352], ["C", 0.5, 0.3333, 0.352], ["C", 0.6667, 0.6667, 0.352], ["C", 0.8333, 0.0, 0.352], ["C", 0.6667, 0.1667, 0.352], ["C", 0.8333, 0.5, 0.352], ["C", 0.0, 0.8333, 0.352], ["C", 0.0, 0.3333, 0.352], ["H", 0.1667, 0.6667, 0.3294], ["H", 0.3333, 0.0, 0.3294], ["H", 0.1667, 0.1667, 0.3294], ["H", 0.3333, 0.5, 0.3294], ["H", 0.5, 0.8333, 0.3294], ["H", 0.5, 0.3333, 0.3294], ["H", 0.6667, 0.6667, 0.3294], ["H", 0.8333, 0.0, 0.3294], ["H", 0.6667, 0.1667, 0.3294], ["H", 0.8333, 0.5, 0.3294], ["H", 0.0, 0.8333, 0.3294], ["H", 0.0, 0.3333, 0.3294], ["Si", 0.0017, 0.5018, 0.0004], ["Si", 0.1665, 0.8343, 0.0], ["Si", 0.0019, 0.9993, 0.0007], ["Si", 0.1696, 0.3337, 0.9998], ["Si", 0.3344, 0.6691, 0.9996], ["Si", 0.3319, 0.1674, 0.9995], ["Si", 0.5011, 0.5023, 0.9996], ["Si", 0.6656, 0.831, 0.0005], ["Si", 0.4979, 0.9984, 0.0001], ["Si", 0.6708, 0.3344, 1.0], ["Si", 0.8341, 0.6634, 0.9999], ["Si", 0.8313, 0.1635, 0.0006], ["C", 0.1683, 0.6684, 0.013], ["C", 0.3328, 0.0013, 0.0131], ["C", 0.1668, 0.1671, 0.0137], ["C", 0.3345, 0.5022, 0.0129], ["C", 0.5008, 0.8339, 0.0135], ["C", 0.5016, 0.3343, 0.0119], ["C", 0.6683, 0.6657, 0.013], ["C", 0.8337, 0.9981, 0.013], ["C", 0.6653, 0.1656, 0.0129], ["C", 0.8345, 0.4992, 0.0142], ["C", 0.9995, 0.8313, 0.0131], ["C", 0.0007, 0.3327, 0.0121], ["Si", 0.167, 0.6671, 0.0529], ["Si", 0.333, 0.0003, 0.0529], ["Si", 0.1667, 0.1667, 0.0531], ["Si", 0.3336, 0.5006, 0.0528], ["Si", 0.4999, 0.8333, 0.0531], ["Si", 0.5003, 0.3335, 0.0525], ["Si", 0.6669, 0.6661, 0.0529], ["Si", 0.8333, 0.9994, 0.053], ["Si", 0.666, 0.1664, 0.0529], ["Si", 0.8334, 0.4999, 0.0533], ["Si", 0.9998, 0.8325, 0.053], ["Si", 0.0002, 0.3331, 0.0526], ["C", 0.1667, 0.5, 0.0662], ["C", 0.3333, 0.8333, 0.0662], ["C", 0.1667, 1.0, 0.0662], ["C", 0.3333, 0.3333, 0.0662], ["C", 0.5, 0.6667, 0.0662], ["C", 0.5, 0.1667, 0.0662], ["C", 0.6667, 0.5, 0.0662], ["C", 0.8333, 0.8333, 0.0662], ["C", 0.6667, 1.0, 0.0662], ["C", 0.8333, 0.3333, 0.0662], ["C", 0.0, 0.6667, 0.0662], ["C", 0.0, 0.1667, 0.0662], ["Si", 0.1667, 0.5, 0.1061], ["Si", 0.3333, 0.8333, 0.1061], ["Si", 0.1667, 1.0, 0.1061], ["Si", 0.3333, 0.3333, 0.1061], ["Si", 0.5, 0.6667, 0.1061], ["Si", 0.5, 0.1667, 0.1061], ["Si", 0.6667, 0.5, 0.1061], ["Si", 0.8333, 0.8333, 0.1061], ["Si", 0.6667, 1.0, 0.1061], ["Si", 0.8333, 0.3333, 0.1061], ["Si", 0.0, 0.6667, 0.1061], ["Si", 0.0, 0.1667, 0.1061], ["C", 0.1667, 0.6667, 0.1194], ["C", 0.3333, 0.0, 0.1194], ["C", 0.1667, 0.1667, 0.1194], ["C", 0.3333, 0.5, 0.1194], ["C", 0.5, 0.8333, 0.1194], ["C", 0.5, 0.3333, 0.1194], ["C", 0.6667, 0.6667, 0.1194], ["C", 0.8333, 0.0, 0.1194], ["C", 0.6667, 0.1667, 0.1194], ["C", 0.8333, 0.5, 0.1194], ["C", 0.0, 0.8333, 0.1194], ["C", 0.0, 0.3333, 0.1194], ["Si", 0.1667, 0.6667, 0.1592], ["Si", 0.3333, 0.0, 0.1592], ["Si", 0.1667, 0.1667, 0.1592], ["Si", 0.3333, 0.5, 0.1592], ["Si", 0.5, 0.8333, 0.1592], ["Si", 0.5, 0.3333, 0.1592], ["Si", 0.6667, 0.6667, 0.1592], ["Si", 0.8333, 0.0, 0.1592], ["Si", 0.6667, 0.1667, 0.1592], ["Si", 0.8333, 0.5, 0.1592], ["Si", 0.0, 0.8333, 0.1592], ["Si", 0.0, 0.3333, 0.1592], ["C", 1.0, 0.5, 0.1723], ["C", 0.1667, 0.8333, 0.1723], ["C", 0.0, 0.0, 0.1723], ["C", 0.1667, 0.3333, 0.1723], ["C", 0.3333, 0.6667, 0.1723], ["C", 0.3333, 0.1667, 0.1723], ["C", 0.5, 0.5, 0.1723], ["C", 0.6667, 0.8333, 0.1723], ["C", 0.5, 1.0, 0.1723], ["C", 0.6667, 0.3333, 0.1723], ["C", 0.8333, 0.6667, 0.1723], ["C", 0.8333, 0.1667, 0.1723], ["Si", 1.0, 0.5, 0.2122], ["Si", 0.1667, 0.8333, 0.2122], ["Si", 0.0, 0.0, 0.2122], ["Si", 0.1667, 0.3333, 0.2122], ["Si", 0.3333, 0.6667, 0.2122], ["Si", 0.3333, 0.1667, 0.2122], ["Si", 0.5, 0.5, 0.2122], ["Si", 0.6667, 0.8333, 0.2122], ["Si", 0.5, 1.0, 0.2122], ["Si", 0.6667, 0.3333, 0.2122], ["Si", 0.8333, 0.6667, 0.2122], ["Si", 0.8333, 0.1667, 0.2122], ["C", 0.1667, 0.6667, 0.2255], ["C", 0.3333, 0.0, 0.2255], ["C", 0.1667, 0.1667, 0.2255], ["C", 0.3333, 0.5, 0.2255], ["C", 0.5, 0.8333, 0.2255], ["C", 0.5, 0.3333, 0.2255], ["C", 0.6667, 0.6667, 0.2255], ["C", 0.8333, 0.0, 0.2255], ["C", 0.6667, 0.1667, 0.2255], ["C", 0.8333, 0.5, 0.2255], ["C", 0.0, 0.8333, 0.2255], ["C", 0.0, 0.3333, 0.2255], ["H", 0.1667, 0.6667, 0.2481], ["H", 0.3333, 0.0, 0.2481], ["H", 0.1667, 0.1667, 0.2481], ["H", 0.3333, 0.5, 0.2481], ["H", 0.5, 0.8333, 0.2481], ["H", 0.5, 0.3333, 0.2481], ["H", 0.6667, 0.6667, 0.2481], ["H", 0.8333, 0.0, 0.2481], ["H", 0.6667, 0.1667, 0.2481], ["H", 0.8333, 0.5, 0.2481], ["H", 0.0, 0.8333, 0.2481], ["H", 0.0, 0.3333, 0.2481], ["O", 0.4204, 0.1828, 0.7666], ["O", 0.0761, 0.4959, 0.8597], ["O", 0.2807, 0.7614, 0.6615], ["Ti", 0.8122, 0.497, 0.6396], ["O", 0.6926, 0.8978, 0.8659], ["O", 0.513, 0.5317, 0.6129], ["O", 0.1292, 0.1689, 0.6666], ["O", 0.3207, 0.1714, 0.965], ["O", 0.51, 0.0407, 0.6658], ["O", 0.7582, 0.2831, 0.8649], ["O", 0.5205, 0.3137, 0.8631], ["Nb", 0.2709, 0.049, 0.7952], ["O", 0.8988, 0.1746, 0.6653], ["O", 0.4819, 0.3195, 0.9194], ["Ti", 0.4411, 0.3782, 0.8374], ["O", 0.9868, 0.8704, 0.913], ["Nb", 0.5379, 0.7612, 0.8431], ["Nb", 0.3405, 0.8452, 0.9388], ["O", 0.3629, 0.1698, 0.6119], ["O", 0.4661, 0.3671, 0.7156], ["O", 0.7264, 0.6907, 0.7163], ["O", 0.1942, 0.3094, 0.7116], ["Nb", 0.7204, 0.1735, 0.688], ["O", 0.374, 0.5101, 0.9194], ["O", 0.1988, 0.9047, 0.7626], ["Ti", 0.3205, 0.2422, 0.6904], ["O", 0.1521, 0.3168, 0.6126], ["O", 0.3679, 0.7581, 0.8577], ["O", 0.8293, 0.757, 0.8569], ["Nb", 0.6194, 0.3138, 0.896], ["O", 0.999, 0.5119, 0.966], ["O", 0.1812, 0.1685, 0.9195], ["Nb", 0.1342, 0.9889, 0.9368], ["O", 0.68, 0.7247, 0.9116], ["O", 0.5218, 0.7216, 0.6631], ["Ti", 0.1469, 0.6733, 0.6321], ["O", 0.5657, 0.8178, 0.8089], ["O", 0.3689, 0.0005, 0.8159], ["Nb", 0.5566, 0.3067, 0.741], ["O", 0.6121, 0.1462, 0.9124], ["Nb", 0.5342, 0.6862, 0.9365], ["O", 0.6167, 0.2028, 0.7178], ["O", 0.6815, 0.8254, 0.6119], ["O", 0.8344, 0.6439, 0.9653], ["O", 0.8896, 0.2568, 0.7131], ["O", 0.8125, 0.645, 0.6124], ["Nb", 0.1841, 0.682, 0.873], ["O", 0.9035, 0.343, 0.9221], ["O", 0.7726, 0.4874, 0.9092], ["O", 0.2863, 0.6472, 0.6122], ["O", 0.4866, 0.5635, 0.8445], ["O", 0.8576, 0.163, 0.6114], ["Nb", 0.326, 0.3358, 0.9381], ["O", 0.4962, 0.5085, 0.9646], ["O", 0.0143, 0.9942, 0.9664], ["Ti", 0.8443, 0.4974, 0.9465], ["O", 0.5865, 0.4283, 0.8107], ["O", 0.8246, 0.8261, 0.6616], ["O", 0.7143, 0.4501, 0.7588], ["O", 0.2768, 0.0707, 0.7092], ["Nb", 0.8392, 0.8859, 0.8874], ["Nb", 0.6436, 0.6784, 0.6399], ["Nb", 0.108, 0.1645, 0.8385], ["O", 0.9803, 0.6053, 0.657], ["O", 0.6855, 0.5409, 0.6578], ["O", 0.2886, 0.2316, 0.8118], ["O", 0.9857, 0.5056, 0.6112], ["O", 0.9899, 0.2431, 0.8299], ["O", 0.3409, 0.6852, 0.9649], ["Nb", 0.4608, 0.8536, 0.6789], ["O", 0.1912, 0.3376, 0.9655], ["Nb", 0.7846, 0.1587, 0.9281], ["O", 0.3634, 0.8404, 0.7149], ["Nb", 0.0114, 0.1852, 0.7005], ["O", 0.6627, 0.9764, 0.6941], ["O", 0.2537, 0.3027, 0.8591], ["Nb", 0.01, 0.1602, 0.633], ["O", 0.1729, 0.8443, 0.9649], ["O", 0.4279, 0.2425, 0.6631], ["O", 0.8145, 0.1444, 0.9666], ["O", 0.1928, 0.6956, 0.9124], ["Nb", 0.2222, 0.8918, 0.7245], ["Nb", 0.8947, 0.3632, 0.8383], ["O", 0.487, 0.8224, 0.9202], ["O", 0.1587, 0.8203, 0.6116], ["Ti", 0.9526, 0.757, 0.8314], ["O", 0.0419, 0.778, 0.7088], ["O", 0.889, 0.5495, 0.834], ["O", 0.8669, 0.6958, 0.7971], ["O", 0.6611, 0.3345, 0.6113], ["O", 0.111, 0.7843, 0.8558], ["O", 0.5093, 0.03, 0.6123], ["O", 0.7232, 0.3012, 0.6594], ["O", 0.0837, 0.9713, 0.8171], ["O", 0.298, 0.9764, 0.9207], ["Ti", 0.5115, 0.1777, 0.6339], ["Ti", 0.7656, 0.4937, 0.7986], ["O", 0.0019, 0.0091, 0.6118], ["O", 0.652, 0.8129, 0.9661], ["O", 0.0054, 0.0365, 0.8672], ["O", 0.811, 0.3408, 0.8027], ["O", 0.4802, 0.9838, 0.9657], ["Nb", 0.8773, 0.8099, 0.6984], ["O", 0.6956, 0.3464, 0.9652], ["O", 0.9513, 0.0003, 0.7152], ["O", 0.8445, 0.0412, 0.9104]]}, "definitions": "The barrier for holes is the channel's valence edge less the insulator's, and that for electrons is the insulator's conduction edge less the channel's. By our own rule, the glass's valence edge passes over one filled level for every 20 anions, which in oxides usually puts it 0.2 to 0.7 eV under the highest, and with nitrogen can put it further. Its conduction edge passes over up to as many empty levels that are spread over fewer than ten atoms.", "run_times": ["r²SCAN and HSE06 on the channel's crystal (8 atoms): 8 s on 16 vCPUs (Intel Xeon).", "melt, quench and vibrations of the glass with PET-MAD, 6 runs (104 atoms): 1,770 to 3,631 s each on 4 vCPUs (AMD EPYC).", "r²SCAN relaxation of the glass in the DFT code, 6 runs (104 atoms): 393 to 1,127 s each on 16 vCPUs (AMD EPYC, Intel Xeon).", "levels of the glass in the DFT code, once with HSE06 and twice with dielectric-dependent PBE0, 6 runs (104 atoms): 400 to 1,163 s each on 16 vCPUs (AMD EPYC, Intel Xeon).", "melt and quench of the insulator on the channel with PET-MAD, 10 runs (274 atoms): 1,018 to 2,851 s each on 16 vCPUs (AMD EPYC, Intel Xeon).", "r²SCAN relaxation of the stack in the DFT code, 10 runs (370 atoms): 325 to 964 s each on 16 vCPUs (Intel Xeon)."]}